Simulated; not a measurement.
{"formula": "TiO2", "space_group": "C2/m", "property": "lattice thermal conductivity", "of": {"temperature_K": 600}, "method": {"name": "the phonons' Boltzmann equation with three-phonon, four-phonon and isotope scattering, and wave-like tunnelling between branches, on forces from r²SCAN", "program": "The DFT code, phono3py 4.13 and FourPhonon 1.3, with our own scripts for the force constants", "known_error": "In our test of r²SCAN near 300 K on 7 crystals with such strongly damped phonons, it was typically a factor of 1.4 from the measured value, and mostly too low."}, "notes": ["The conductivity is a mean over directions, for the perfect lattice as it is at 0 K, whether or not that survives to this temperature.", "The force constants were fitted to the forces in 118 randomly displaced supercells, with Born charges found by perturbation theory with r²SCAN.", "The strongest bonds set the cubic forces' share, which says little of a loosely held atom.", "The carriers' medians are weighted by the heat that each mode carries, and that of the free path needn't be the product of the other two. These medians follow whichever modes still carry the heat, so more scattering can raise them.", "Branches are counted from the lowest at each wavevector.", "The phonons' mesh has 910 wavevectors, and a listed mode's share of the heat is that of all its equivalent wavevectors together. The modes nearest Γ also stand for the longer waves that the mesh misses, so their shares, and those of the lowest frequencies, depend on the mesh.", "Tunnelling between branches is in the conductivity, and is left out of the shares of the heat and of the medians.", "The grains' walls are taken to scatter every phonon. The values by axis within one grain have the bulk crystal's tunnelling.", "An element's sites are numbered in the order in which the structure lists them.", "Wavevectors q are in the reciprocal axes of the conventional cell.", "The remaining notes are on the crystal's structure and ground state.", "In a wide-gap oxide of Ti, V, Nb, Ta, Mo or W, the gap in r²SCAN is typically 0 to 15% below the measured edge of absorption, by our tests."], "caution": "Some of these results are doubtful; see the notes after them.", "values": {"conductivity_W_per_m_K": 4.5, "conductivity_by_axis_W_per_m_K": {"a": 4.0, "b": 5.4, "c": 3.9}, "isotopically_pure_conductivity_W_per_m_K": 4.5, "conductivity_in_100_nm_grains_W_per_m_K": 3.6, "conductivity_by_axis_within_one_100_nm_grain_W_per_m_K": {"a": 3.2, "b": 4.5, "c": 3.2}, "frequency_below_which_heat_is_carried_in_100_nm_grains_cm-1": {"50%": 99, "90%": 423}, "percent_of_heat_by_the_lowest_three_branches_in_100_nm_grains": 67, "lattice_thermal_diffusivity_mm2_per_s": 1.4, "isochoric_heat_capacity_MJ_per_m3_K": 3.18, "heat_carriers": {"median_free_path_nm": 17, "median_speed_km_per_s": 3.8, "median_lifetime_ps": 3.3, "percent_of_heat_capacity_that_carries_half_the_heat": 0.66}, "frequency_below_which_heat_is_carried_cm-1": {"50%": 82, "90%": 361}, "percent_of_heat_by_frequency_cm-1": {"0 to 100": 61, "100 to 200": 18, "200 to 300": 6, "300 to 400": 6, "400 to 500": 3, "500 to 600": 1, "over 600": 4}, "percent_of_heat_by_branch": {"1": 37, "2": 22, "3": 15, "4": 1, "5": 1, "6": 1, "7 to 36": 22}, "modes_that_carry_the_most_heat": [{"branch": 1, "at": "q = (0, 1/13, 0)", "equivalent_wavevectors": 2, "frequency_cm-1": 25, "speed_km_per_s": 3.8, "lifetime_ps": 66, "percent_of_heat": 3.5}, {"branch": 1, "at": "q = (1/5, 0, 0)", "equivalent_wavevectors": 2, "frequency_cm-1": 20, "speed_km_per_s": 3.5, "lifetime_ps": 85, "percent_of_heat": 2.9}, {"branch": 2, "at": "q = (0, 1/13, 0)", "equivalent_wavevectors": 2, "frequency_cm-1": 29, "speed_km_per_s": 4.2, "lifetime_ps": 38, "percent_of_heat": 2.5}, {"branch": 1, "at": "q = (0, 1/13, 1/7)", "equivalent_wavevectors": 4, "frequency_cm-1": 38, "speed_km_per_s": 3.9, "lifetime_ps": 24, "percent_of_heat": 2.2}, {"branch": 1, "at": "q = (0, 0, 1/7)", "equivalent_wavevectors": 2, "frequency_cm-1": 27, "speed_km_per_s": 3.5, "lifetime_ps": 46, "percent_of_heat": 2.2}, {"branch": 3, "at": "q = (1/5, 0, 0)", "equivalent_wavevectors": 2, "frequency_cm-1": 51, "speed_km_per_s": 8.9, "lifetime_ps": 9.1, "percent_of_heat": 2.0}, {"branch": 2, "at": "q = (0, 0, 1/7)", "equivalent_wavevectors": 2, "frequency_cm-1": 29, "speed_km_per_s": 3.7, "lifetime_ps": 35, "percent_of_heat": 1.8}, {"branch": 1, "at": "q = (1/5, 1/13, 0)", "equivalent_wavevectors": 4, "frequency_cm-1": 37, "speed_km_per_s": 4.3, "lifetime_ps": 16, "percent_of_heat": 1.8}], "heat_capacity_weighted_anharmonic_linewidth_percent_of_frequency": 6.7, "cubic_forces_at_classical_thermal_displacements_percent_of_harmonic": 21, "four_phonon_percent_of_heat_carrying_phonons_scattering": 13, "tunnelling_percent_of_conductivity": 25}, "structure": {"cell": {"a": 12.187, "b": 3.733, "c": 6.561, "beta": 107.01}, "sites": [["Ti", "4i", 0.1007, 0, 0.2097], ["Ti", "4i", 0.1944, 0, 0.7827], ["O", "4i", 0.0583, 0, 0.8705], ["O", "4i", 0.133, 0, 0.5036], ["O", "4i", 0.264, 0, 0.1531], ["O", "4i", 0.3615, 0, 0.7942]], "relaxed_in": "r²SCAN", "starting_structure": "a calculated one from the Materials Project"}, "ground_state": {"method": "r²SCAN", "program": "dft", "energy_above_hull_meV_per_atom": 0, "magnetic_order": "none"}, "notes_on_the_results": {"notes": ["The conductivity would be 12% higher without four-phonon scattering, and 1% lower in the relaxation-time approximation.", "Our own correction for the longest sound waves, which phono3py's mesh samples poorly, gives 10% of the conductivity.", "Tunnelling isn't calculated again for the mean values without four-phonon scattering, with one isotope of each element and in grains, but is held at 1.1 W/(m K).", "By the fitted force constants, the lowest optical mode at Γ is 128 cm⁻¹, moving the atoms mostly along b, with 87% of its kinetic energy on Ti (75% on Ti1 and 13% on Ti2) and 13% on O; and the lowest mode of the waves that double the cell, at q = (0, 0, 1/2), is 71 cm⁻¹, moving the atoms mostly along a, with 63% of its kinetic energy on Ti (34% on Ti2 and 29% on Ti1) and 37% on O (13% on O4 and 13% on O3).", "At 600 K its phonons are strongly damped. Heat then also shifts their frequencies, which is left out, and can change the value by a third or more.", "A separate calculation of its harmonic spectrum, by frozen waves, found no imaginary mode at its own wavevectors."]}, "run_times": {"this_property": ["Drawing of randomly displaced supercells: 2 s on 4 vCPUs (AMD EPYC).", "r²SCAN single point, 88 runs: from 12 s (36 atoms, 2×2×2 k-mesh) to 63 s (48 atoms, 8 k-points) on 4 vCPUs, summing to 33 min.", "r²SCAN single point, 34 runs (60 atoms): from 9 s to 14 s (both of those: 2×2×2 k-mesh) on 16 vCPUs (AMD EPYC), summing to 6.6 min.", "r²SCAN DFPT permittivity and Born charges with their ground state (12 atoms, 72 k-points, further k-points of its own for the field's response): 15 s on 16 vCPUs (Intel Xeon).", "phono3py and FourPhonon, phonon Boltzmann transport with three-phonon scattering and randomly sampled four-phonon processes, after a fit of force constants to given forces (12 atoms, 910 three-phonon q-points): 9.2 min on 16 vCPUs (AMD EPYC).", "Together these used 6.5 vCPU-hours."]}}